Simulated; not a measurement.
{"formula": "ZnGa2TeO6", "space_group": "C2/c", "property": "orbital make-up of the electronic states", "method": {"name": "r²SCAN, with Löwdin's projections of the states", "program": "our DFT code", "known_error": "In our tests on 61 crystals, our DFT code and VASP agreed within 0.05 eV on a centre and 1 point on a share nine times in ten, but another choice of orbitals often changes a share by 10 to 60% of itself, and typically moves a centre by 0.1 eV, or by 0.3 for an early metal's d and 0.7 for a metal's p."}, "notes": ["Our DFT code projects the states on free atoms' orbitals, made orthogonal by Löwdin's method, and our own script averages over energy, so counts and shares are approximate.", "A shell's centre is the mean energy of the middle 80% of its filled states, over all its element's atoms, and its marks are the means around their 10% and 90% points. Its count includes its share of the bonds, so a formally empty shell has one too.", "What a shell has below the lowest energy that is counted, as in the 2s bands of N, O and F, is left out, so its count can be short.", "In our tests against measurement (in arXiv:1505.05245 and arXiv:2007.11150), r²SCAN put the d states of Zn and Cd 1.6 to 3.2 eV too high.", "Energies are from the valence-band top, and states are counted down to −12 eV, or −17 for Zn 3d, Ga 4s and Te 5s. A shell may have gaps between its marks, so its centre is a mean and needn't be a level. Weight in a distant band can pull a mark far out, and the centre too.", "The shares of the highest filled and the lowest empty state are means over any states that are degenerate with them. Those within 0.3 eV can differ, since a flatter band nearby can outweigh that state.", "The rest of the states lies in shells that aren't named, such as most elements' outer s, or in no orbital, as between the atoms. Most metals' empty p shells aren't projected on, so their neighbours' counts and shares take in part of that weight.", "These states are calculated without spin–orbit coupling, which would split Te 5p.", "The remaining notes are on the crystal's structure and ground state.", "The gap in r²SCAN is typically 20 to 30% too narrow, by our tests."], "values": {"filled_shells": {"Zn 3d": {"electrons_per_atom": 9.9, "centre_eV": -4.84, "lower_mark_eV": -5.9, "upper_mark_eV": -2.9}, "Ga 4s": {"electrons_per_atom": 0.5, "centre_eV": -6.09, "lower_mark_eV": -7.9, "upper_mark_eV": -3.7}, "Ga 4p": {"electrons_per_atom": 0.8, "centre_eV": -3.97, "lower_mark_eV": -6.3, "upper_mark_eV": -1.9}, "Te 5s": {"electrons_per_atom": 1.5, "centre_eV": -8.48, "lower_mark_eV": -11.0, "upper_mark_eV": -0.2}, "Te 5p": {"electrons_per_atom": 1.8, "centre_eV": -4.85, "lower_mark_eV": -6.7, "upper_mark_eV": -1.4}, "O 2p": {"electrons_per_atom": 5.0, "centre_eV": -3.09, "lower_mark_eV": -6.2, "upper_mark_eV": -1.0}}, "shares_within_0.3_eV_of_the_valence_band_top_percent": {"O 2p": 72, "Te 5s": 14, "Te 5p": 8, "Ga 4p": 1, "Zn 3d": 1, "the rest": 4}, "shares_within_0.3_eV_of_the_conduction_band_bottom_percent": {"Te 5p": 42, "O 2p": 20, "Ga 4s": 17, "Ga 4p": 3, "the rest": 20}, "shares_of_the_highest_filled_state_percent": {"O 2p": 73, "Te 5s": 14, "Te 5p": 7, "Zn 3d": 1, "Ga 4p": 1, "the rest": 3}, "shares_of_the_lowest_empty_state_percent": {"Te 5p": 46, "O 2p": 18, "Ga 4s": 16, "Ga 4p": 1, "the rest": 18}}, "structure": {"cell": {"a": 10.358, "b": 8.612, "c": 5.555, "beta": 103.03}, "sites": [["Zn", "4e", 0, 0.0953, 0.25], ["Ga", "8f", 0.211, 0.4021, 0.2617], ["Te", "4e", 0, 0.7188, 0.25], ["O", "8f", 0.1011, 0.1081, 0.6454], ["O", "8f", 0.1172, 0.235, 0.1015], ["O", "8f", 0.1638, 0.4317, 0.5545]], "relaxed_in": "r²SCAN", "starting_structure": "a calculated one from the Alexandria database"}, "ground_state": {"method": "r²SCAN", "program": "our DFT code", "energy_above_hull_meV_per_atom": 72, "magnetic_order": "none"}, "run_times": {"this_property": ["Our DFT code, r²SCAN single point with density of states (20 atoms, 80 k-points, 810-point k-mesh for the density of states): 36 s on 16 vCPUs (AMD EPYC)."]}}